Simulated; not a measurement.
{"formula": "TmNiSb", "space_group": "F-43m", "property": "dielectric response", "method": {"name": "r²SCAN perturbation theory, at 0 K", "program": "our DFT code", "known_error": "In our tests against measurements, in r²SCAN, electronic permittivities over 5, in transition metals' compounds, were typically 16% too high (12 crystals), and static ones under 20 in those compounds were 13% off (10, mostly measured at room temperature), but no tested crystal had 4f in the core without being an oxide."}, "notes": ["In our tests on crystals that have gaps under 1.5 eV and no Pb or Bi, the electronic permittivity was up to 40% off.", "The indices and the reflectance, at normal incidence, hold well below the gap and above the vibrations, and the polarisability is by Clausius and Mossotti's relation.", "The listed frequencies are harmonic, at Γ and transverse, with each degenerate set given once. Stability away from Γ wasn't calculated.", "The static permittivity is for a cell that keeps its shape, so it leaves out any part from a piezoelectric strain.", "The values leave out spin–orbit coupling.", "The remaining notes are on the crystal's structure and ground state.", "Tm is calculated as trivalent, with its 4f electrons held in the core, so their moment and levels are left out. Its PAW file is pslibrary's, regenerated with an added f projector that was set by agreement with VASP.", "Tm's empty 4f level may really lie below the conduction band, and narrow the gap.", "The ground state's values with spin–orbit coupling are our DFT code's without it, plus the changes that VASP finds in r²SCAN, since our DFT code can't add it with our PAW files that hold 4f electrons in the core."], "caution": "Some of these results are doubtful; see the notes after them.", "structure": {"cell": {"a": 6.247}, "sites": [["Tm", "4a", 0, 0, 0], ["Ni", "4c", 0.25, 0.25, 0.25], ["Sb", "4b", 0.5, 0.5, 0.5]], "relaxed_in": "r²SCAN", "starting_structure": "a measured one from the Crystallography Open Database"}, "values": {"static_permittivity": 19.5, "electronic_permittivity": 16.5, "ionic_permittivity": 2.98, "refractive_index": 4.06, "principal_refractive_indices": [4.064, 4.064, 4.064], "birefringence": 0.0, "reflectance_below_the_gap": 0.366, "electronic_polarisability_Å3_per_formula_unit": 12.2, "static_permittivity_tensor": [[19.5, 0, 0], [0, 19.5, 0], [0, 0, 19.5]], "electronic_permittivity_tensor": [[16.5, 0, 0], [0, 16.5, 0], [0, 0, 16.5]], "born_charges_e": [{"site": "Tm", "mean": 2.14}, {"site": "Ni", "mean": -2.32}, {"site": "Sb", "mean": 0.18}], "infrared_active_frequencies_cm-1": [162, 182], "permittivity_that_each_adds": [0.45, 2.53], "other_optical_frequencies_cm-1": [], "highest_polar_longitudinal_frequency_cm-1": 197}, "ground_state": {"method": "r²SCAN", "program": "our DFT code", "energy_above_hull_meV_per_atom": 0, "magnetic_order_without_4f_moments": "none"}, "notes_on_the_results": {"notes": ["The k-mesh may be coarse for the vibrations. It wasn't refined further, since a small error in their forces would change the static permittivity by under 4%.", "The least direct gap is only 1.31 eV in r²SCAN, whose gaps are usually too narrow, so the electronic permittivity and the figures that grow with it may be too large. In our tests r²SCAN's ε∞ was 7% above measurement in GaAs, but 29% in Cu₂O, whose band edge has d states.", "Of the 2.98 that the ions add to the mean permittivity, 2.53 comes from the vibration at 182 cm⁻¹ (kinetic energy 83% Ni and 11% Sb) and 0.45 from that at 162 cm⁻¹ (54% Sb and 45% Tm). The polar vibrations' mean frequency, weighted by what each adds and taken over inverse squares, is 179 cm⁻¹.", "The lowest optical vibration's kinetic energy is 54% Sb and 45% Tm, and the highest one's 83% Ni and 11% Sb.", "The remaining notes are on the crystal's structure and ground state.", "Without spin–orbit coupling, a narrow gap in r²SCAN of a compound of Sb, Te, Hg or Tl can be too wide as well as too narrow."]}, "run_times": {"this_property": ["Our DFT code, r²SCAN DFPT Γ-point phonons, permittivity and Born charges with their ground state (3 atoms, 7×7×7 k-mesh, 10×10×10 non-uniform k-mesh for the field's response in a reduced basis): 1.8 min on 4 vCPUs (AMD EPYC)."]}}